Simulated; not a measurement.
{"formula": "Y3Mg7", "space_group": "C2/m", "property": "relaxed structure and formation energy", "method": {"name": "r²SCAN", "program": "dft", "known_error": "On alloys and other crystals with few anions or none in our tests, it missed measured formation enthalpies by 0.05 eV per atom and volumes by 1.5% on average. Its competing phases and elements may have used any of our builds. Put on one zero, their energies agreed within 0.13 meV per atom in nine of ten, but about one magnetic run in fifty ended in another state."}, "notes": ["A learned potential took the relaxation's first steps, and DFT finished it. No distortion of lower symmetry was looked for, except any that an order of spins or orbitals brings, so the crystal may be unstable against one.", "The hull is built from a list of measured and predicted phases of these elements, in the same method. Most of those were relaxed by a learned potential and then loosely by DFT, which in a few left the potential's cell as it was.", "In our tests the cohesive energies of 22 transition metals missed by 0.4 eV per atom on average, and a compound carries its elements' errors in proportion.", "The states at the Fermi level are averaged over about 0.1 eV.", "A label such as Y1 counts that element's sites, in the structure's order.", "The formation energy is relative to hcp Y (ferromagnetic in r²SCAN, unlike the real metal; the moments lower that metal by about 40 meV per Y atom) and hcp Mg.", "Our list of phases has no other structure of this formula, so none was compared."], "structure": {"cell": {"a": 16.303, "b": 5.12, "c": 6.487, "beta": 109.04}, "sites": [["Y", "2a", 0, 0, 0], ["Y", "4i", 0.2056, 0, 0.7897], ["Mg", "2c", 0, 0, 0.5], ["Mg", "4i", 0.1989, 0, 0.2977], ["Mg", "4i", 0.3936, 0, 0.6162], ["Mg", "4i", 0.4064, 0, 0.1324]], "relaxed_in": "r²SCAN", "before_relaxation": {"source": "a calculated one from the Alexandria database", "space_group": "C2/m", "cell": {"a": 16.548, "b": 5.095, "c": 6.498, "beta": 110.46}, "sites": [["Y", "2a", 0, 0, 0], ["Y", "4i", 0.2054, 0, 0.7918], ["Mg", "2c", 0, 0, 0.5], ["Mg", "4i", 0.1993, 0, 0.2984], ["Mg", "4i", 0.3928, 0, 0.6183], ["Mg", "4i", 0.4075, 0, 0.136]]}}, "values": {"formation_energy_eV_per_atom": -0.073, "energy_above_hull_meV_per_atom": 30, "cohesive_energy_eV_per_atom": 2.51, "band_gap_eV": 0.0, "states_at_fermi_level_per_eV_per_atom": 0.67, "unenhanced_sommerfeld_coefficient_mJ_per_K2_per_mol_of_atoms": 1.58, "density_g_per_cm3": 2.83, "volume_Å3_per_atom": 25.59, "magnetic_order": "none", "dimensions_of_bonding": 3, "is_polar": false, "nearest_neighbours_Å": {"Mg–Mg": 3.11, "Y–Mg": 3.14}, "neighbours": {"Y1": "12 Mg (2 at 3.19, 6 at 3.24 and 4 at 3.60 Å)", "Y2": "11 Mg at 3.14 to 3.65 Å and 2 Y at 3.68 Å", "Mg1": "4 Y (2 at 3.24 and 2 at 3.26 Å) and 8 Mg (4 at 3.31 and 4 at 3.49 Å)", "Mg2": "9 Mg (3 at 3.11 to 3.17 and 6 at 3.66 to 3.87 Å) and 5 Y at 3.14 to 3.33 Å", "Mg3": "8 Mg at 3.11 to 3.31 Å and 5 Y (1 at 3.59, 2 at 3.60 and 2 at 3.65 Å)", "Mg4": "5 Mg at 3.13 to 3.49 Å and 5 Y (2 at 3.24, 2 at 3.28 and 1 at 3.30 Å)"}, "lowest_mixture_of_other_formulas": [{"formula": "YMg2", "space_group": "P6_3/mmc", "share_of_atoms": 0.6, "formation_energy_eV_per_atom": -0.108, "structure_is_from": "the Materials Project"}, {"formula": "YMg3", "space_group": "Fm-3m", "share_of_atoms": 0.4, "formation_energy_eV_per_atom": -0.097, "structure_is_from": "the Materials Project"}], "energy_above_that_mixture_meV_per_atom": 30}, "notes_on_the_results": {"notes": ["The relaxed crystal is itself among the listed phases, one from Alexandria.", "No lower state came from starting with parallel or opposed spins."]}, "run_times": {"relaxation_and_ground_state": ["The learned potential PET-MAD, first guess at the structure, which DFT may not use (10 atoms): 16 s on 4 vCPUs (AMD EPYC).", "r²SCAN single point, 4 runs (10 atoms): from 9 s (144 k-points, light settings) to 15 s (48 k-points, spin-polarised) on 4 vCPUs (AMD EPYC), summing to 47 s.", "r²SCAN single point, 9 runs: from 6 s (10 atoms, 144 k-points, spin-polarised, light settings) to 15 s (20 atoms, 80 k-points, spin-polarised, light settings) on 16 vCPUs (AMD EPYC), summing to 92 s.", "r²SCAN relaxation (10 atoms, 160 k-points, 5 steps): 11 s on 16 vCPUs (AMD EPYC).", "r²SCAN single point with band energies (10 atoms, 200 k-points, bands at 264 k-points): 11 s on 16 vCPUs (AMD EPYC).", "Together these used 35 vCPU-minutes."]}}